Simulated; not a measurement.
{"formula": "Cd3PCl3", "space_group": "P-3m1", "property": "phonon spectrum", "method": {"name": "harmonic phonons by finite displacements in r²SCAN+rVV10", "program": "The DFT code for the forces and phonopy 4.13 for the interpolation, with our own scripts for the force constants and sums", "known_error": "In our tests of r²SCAN on insulators without moments, the highest optical frequency at Γ, without any longitudinal shift, was typically 1.3% from the measured one (91 crystals) and the entropy at 298 K 1.2% (62), with nine in ten within about 6 and 4%, but one soft polar mode was 30% too low."}, "notes": ["The force constants are from frozen waves at 4 distinct wavevectors, on a superlattice that is at least 14 Å across.", "The LO–TO splitting is from Born charges and ε∞ found by perturbation theory with r²SCAN.", "The optical frequencies at Γ are without the shift of the longitudinal modes.", "The sums over the modes are given whether or not the crystal survives to each temperature, and leave out anharmonicity and thermal expansion.", "An instability between the calculated wavevectors could be missed, as could a weak one to a uniform strain.", "The Debye temperature is that of a Debye spectrum with the same mean frequency, and can lie far from the usual one, which rests on the sound waves.", "The dispersion's lines are in the reciprocal axes of the conventional cell, and run from Γ up to the wave that doubles the primitive cell. A point with * is interpolated, which is least sure for the lowest branches, and can make a real mode imaginary. At ζ = 0 the longitudinal modes have their shift for that direction.", "The remaining notes are on the crystal's structure and ground state.", "The gap in r²SCAN+rVV10 is typically 20 to 30% too narrow, by our tests."], "values": {"has_imaginary_modes": false, "highest_frequency_cm-1": 395, "optical_frequencies_at_gamma_cm-1": [23, 34, 34, 50, 50, 54, 54, 70, 76, 76, 83, 87, 92, 92, 95, 110, 115, 115, 116, 116, 148, 148, 165, 165, 165, 166, 166, 185, 193, 203, 203, 233, 250, 308, 308, 363, 364, 364, 389], "highest_longitudinal_frequency_at_gamma_cm-1": 395, "frequencies_at_zone_boundary_cm-1": {"A": [21, 25, 25, 32, 32, 38, 38, 63, 63, 70, 70, 77, 82, 82, 83, 87, 87, 90, 108, 108, 114, 123, 123, 144, 144, 165, 165, 165, 165, 172, 203, 204, 204, 207, 229, 251, 308, 308, 364, 364, 364, 394], "L": [24, 31, 36, 38, 42, 50, 56, 58, 59, 59, 63, 67, 76, 81, 86, 92, 93, 110, 112, 113, 117, 125, 125, 147, 148, 161, 161, 165, 176, 178, 191, 199, 201, 206, 225, 240, 312, 334, 344, 361, 375, 383], "M": [25, 36, 40, 40, 41, 47, 53, 55, 57, 65, 65, 70, 71, 80, 85, 89, 92, 107, 110, 118, 124, 124, 127, 146, 151, 163, 164, 164, 165, 178, 184, 196, 201, 211, 233, 243, 313, 335, 344, 360, 375, 383]}, "dispersion_cm-1": {"(ζ, 0, 0)": {"ζ = 0": [0, 0, 0, 23, 34, 34, 50, 50, 54, 58, 70, 76, 77, 83, 87, 92, 95, 98, 110, 115, 115, 116, 134, 148, 148, 165, 165, 166, 166, 174, 185, 193, 203, 221, 233, 250, 308, 308, 363, 364, 370, 389], "ζ = 1/4*": [20, 21, 30, 40, 42, 44, 48, 50, 55, 55, 68, 72, 74, 82, 86, 92, 95, 107, 107, 114, 118, 120, 131, 149, 156, 158, 163, 166, 170, 176, 180, 191, 202, 222, 229, 247, 310, 319, 357, 362, 372, 386], "ζ = 1/2": [25, 36, 40, 40, 41, 47, 53, 55, 57, 65, 65, 70, 71, 80, 85, 89, 92, 107, 110, 118, 124, 124, 127, 146, 151, 163, 164, 164, 165, 178, 184, 196, 201, 211, 233, 243, 313, 335, 344, 360, 375, 383]}, "(ζ, ζ, 0)": {"ζ = 0": [0, 0, 0, 23, 34, 34, 50, 50, 54, 58, 70, 76, 77, 83, 87, 92, 95, 98, 110, 115, 115, 116, 134, 148, 148, 165, 165, 166, 166, 174, 185, 193, 203, 221, 233, 250, 308, 308, 363, 364, 370, 389], "ζ = 1/3*": [36, 37, 37, 45, 45, 46, 46, 50, 59, 60, 70, 74, 74, 75, 89, 89, 94, 107, 107, 123, 123, 125, 135, 135, 159, 159, 162, 164, 164, 177, 193, 194, 194, 225, 225, 241, 316, 339, 339, 359, 379, 379], "ζ = 1/2": [25, 36, 40, 40, 41, 47, 53, 55, 57, 65, 65, 70, 71, 80, 85, 89, 92, 107, 110, 118, 124, 124, 127, 146, 151, 163, 164, 164, 165, 178, 184, 196, 201, 211, 233, 243, 313, 335, 344, 360, 375, 383]}, "(0, 0, ζ)": {"ζ = 0": [0, 0, 0, 23, 34, 34, 50, 50, 54, 54, 70, 76, 76, 83, 92, 92, 95, 105, 110, 115, 115, 116, 116, 148, 148, 165, 165, 166, 166, 176, 193, 203, 203, 215, 235, 250, 308, 308, 363, 364, 364, 395], "ζ = 1/4*": [20, 20, 22, 31, 31, 42, 42, 43, 61, 61, 71, 78, 78, 80, 86, 90, 90, 103, 112, 112, 112, 119, 119, 146, 146, 164, 164, 166, 166, 173, 201, 203, 203, 209, 232, 251, 308, 308, 364, 364, 364, 394], "ζ = 1/2": [21, 25, 25, 32, 32, 38, 38, 63, 63, 70, 70, 77, 82, 82, 83, 87, 87, 90, 108, 108, 114, 123, 123, 144, 144, 165, 165, 165, 165, 172, 203, 204, 204, 207, 229, 251, 308, 308, 364, 364, 364, 394]}}, "density_of_states": {"bin_width_cm-1": 20, "percent_of_modes": [0, 10, 11, 11, 8, 9, 5, 6, 11, 5, 4, 3, 2, 0, 0, 3, 2, 3, 5, 2]}, "mean_frequency_cm-1": 148, "mean_frequency_by_element_cm-1": {"Cd": 92, "P": 311, "Cl": 149}, "debye_temperature_of_the_mean_frequency_K": 284, "widest_gap_cm-1": 57, "branch_groups": [{"branches": 36, "range_cm-1": [0, 251], "kinetic_energy_percent": {"Cl": 50, "Cd": 48}}, {"branches": 6, "range_cm-1": [308, 395], "kinetic_energy_percent": {"P": 85, "Cd": 14}}], "zero_point_energy_meV_per_atom": 27.5, "vibrational_free_energy_meV_per_atom": {"50 K": 26, "100 K": 19, "200 K": -6, "298 K": -43, "600 K": -198, "1000 K": -464}, "vibrational_entropy_J_per_K_mol_atoms": {"50 K": 7.6, "100 K": 17.3, "200 K": 31.2, "298 K": 40.3, "600 K": 57.2, "1000 K": 69.8}, "isochoric_heat_capacity_J_per_K_mol_atoms": {"50 K": 10.6, "100 K": 17.3, "200 K": 22.1, "298 K": 23.5, "600 K": 24.6, "1000 K": 24.8}, "isochoric_specific_heat_at_298_K_J_per_g_K": 0.347, "mean_on_site_force_constant_N_per_m": {"Cd": 94, "P": 194, "Cl": 53}, "rms_displacement_along_one_axis_at_298_K_Å": {"Cd": 0.157, "P": 0.117, "Cl": 0.141}, "rms_displacement_along_one_axis_at_0_K_Å": {"Cd": 0.05, "P": 0.051, "Cl": 0.062}, "rms_displacement_by_axis_at_298_K_Å": {"Cd": {"c": 0.147, "perpendicular to c": 0.162}, "P": {"c": 0.111, "perpendicular to c": 0.119}, "Cl": {"c": 0.135, "perpendicular to c": 0.145}}}, "structure": {"cell": {"a": 7.633, "c": 7.101}, "sites": [["Cd", "1a", 0, 0, 0], ["Cd", "2d", "1/3", "2/3", 0.0073], ["Cd", "3f", 0.5, 0, 0.5], ["P", "2d", "1/3", "2/3", 0.3519], ["Cl", "6i", 0.1695, 0.8305, 0.8026]], "relaxed_in": "r²SCAN+rVV10", "starting_structure": "a calculated one from the Materials Project"}, "ground_state": {"method": "r²SCAN+rVV10", "program": "dft", "energy_above_hull_meV_per_atom": 4, "magnetic_order": "none"}, "notes_on_the_results": {"notes": ["The zone's boundary is listed only where a wave doubles the cell. The softest mode there has 95% of its kinetic energy on Cd, and moves the atoms mostly perpendicular to c. Cd moves furthest."]}, "run_times": {"this_property": ["r²SCAN+rVV10 single point (14 atoms, 72 k-points): 18 s on 4 vCPUs (AMD EPYC).", "r²SCAN+rVV10 single point, 47 runs: from 12 s (14 atoms, 72 k-points) to 65 s (28 atoms, 36 k-points) on 16 vCPUs, summing to 18 min.", "r²SCAN DFPT permittivity and Born charges with their ground state (14 atoms, 48 k-points, further k-points of its own for the field's response): 16 s on 16 vCPUs (AMD EPYC).", "phonopy, phonon spectrum and thermal properties from given force constants (14 atoms): 3 s on 4 vCPUs (AMD EPYC).", "phonopy, phonon density of states from given force constants (14 atoms): 2 s on 4 vCPUs (AMD EPYC).", "phonopy, phonon dispersion from given force constants (14 atoms): 1 s on 4 vCPUs (AMD EPYC).", "Together these used 5.0 vCPU-hours."]}}